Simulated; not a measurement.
{"formula": "Mg4MnTe4Se", "space_group": "I-4", "property": "Bader charges", "method": {"name": "r²SCAN+rVV10, with Bader's analysis of the density", "program": "our DFT code", "known_error": "In our tests on over 100 crystals, our DFT code's and VASP's mean charges of an element differed by 0.01 e in the median, and by about 0.3 e at most, in perchlorates, where our DFT code's match a calculation with all the electrons."}, "notes": ["A Bader charge is not an oxidation state: in a salt it's usually smaller, and in an alloy it also counts how the atoms share the space.", "Our own script averages the atoms' charges, and gives any maximum of the density on a bond between two like atoms of a non-metal or metalloid to those atoms.", "The values leave out spin–orbit coupling.", "The remaining notes are on the crystal's structure and ground state.", "Without a U, the gap in r²SCAN+rVV10 of a compound with moments on an open d shell can be several times too narrow.", "With spin–orbit coupling a gap in r²SCAN+rVV10 is usually too narrow, so it needn't be nearer the real one than the gap without.", "r²SCAN+rVV10 can choose the wrong magnetic order, or give one to a crystal that really has none."], "caution": "The crystal's structure or ground state is in some doubt; see the notes after the results.", "structure": {"cell": {"a": 9.968, "c": 6.315}, "sites": [["Mg", "8g", 0.0946, 0.3089, 0.4828], ["Mn", "2a", 0, 0, 0], ["Te", "8g", 0.0989, 0.7985, 0.7536], ["Se", "2c", 0, 0.5, 0.25]], "relaxed_in": "r²SCAN+rVV10", "starting_structure": "a calculated one, made by putting other elements into a structure from the Materials Project or the Crystallography Open Database and relaxing it with the learned potential PET-OMat"}, "values": {"mean_charges_e": {"Mg": 1.62, "Mn": 0.99, "Te": -1.45, "Se": -1.67}, "mean_basin_volumes_Å3": {"Mg": 7.4, "Mn": 17.2, "Te": 54.7, "Se": 48.0}}, "ground_state": {"method": "r²SCAN+rVV10", "program": "our DFT code", "energy_above_hull_meV_per_atom": 21, "magnetic_order": "antiferromagnetic"}, "notes_on_the_results": {"notes": ["The remaining notes are on the crystal's structure and ground state.", "The ground state's band edges weren't searched for again with spin–orbit coupling, so its gap with that may be too wide."]}, "run_times": {"this_property": ["Our DFT code, r²SCAN+rVV10 single point with Bader charges (20 atoms, 80 k-points, spin-polarised): 79 s on 16 vCPUs (AMD EPYC)."]}}